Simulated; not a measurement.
{"formula": "La2Ag2Ga", "space_group": "C2/m", "property": "relaxed structure and formation energy", "method": {"name": "r²SCAN", "program": "dft", "known_error": "On alloys and other crystals with few anions or none in our tests, it missed measured formation enthalpies by 0.05 eV per atom and volumes by 1.5% on average. Its competing phases and elements may have used any of our builds. Put on one zero, their energies agreed within 0.13 meV per atom in nine of ten, but about one magnetic run in fifty ended in another state."}, "notes": ["A learned potential took the relaxation's first steps, and DFT finished it. No distortion of lower symmetry was looked for, except any that an order of spins or orbitals brings, so the crystal may be unstable against one.", "The hull is built from a list of measured and predicted phases of these elements, in the same method. Most of those were relaxed by a learned potential and then loosely by DFT, which in a few left the potential's cell as it was.", "In our tests the cohesive energies of 22 transition metals missed by 0.4 eV per atom on average, and a compound carries its elements' errors in proportion.", "The states at the Fermi level are averaged over about 0.1 eV.", "A label such as La1 counts that element's sites, in the structure's order.", "The formation energy is relative to double hcp La, fcc Ag and α-Ga.", "Our list of phases has no other structure of this formula, so none was compared."], "values": {"formation_energy_eV_per_atom": -0.392, "energy_above_hull_meV_per_atom": 64, "cohesive_energy_eV_per_atom": 3.68, "band_gap_eV": 0.0, "states_at_fermi_level_per_eV_per_atom": 0.87, "unenhanced_sommerfeld_coefficient_mJ_per_K2_per_mol_of_atoms": 2.05, "density_g_per_cm3": 7.18, "volume_Å3_per_atom": 26.06, "magnetic_order": "none", "dimensions_of_bonding": 3, "is_polar": false, "nearest_neighbours_Å": {"Ag–Ga": 2.65, "La–Ag": 3.19}, "neighbours": {"La1": "7 Ag at 3.19 to 3.41 Å, 4 Ga (2 at 3.23, 1 at 3.29 and 1 at 3.37 Å) and 2 La at 3.78 and 3.89 Å", "La2": "6 Ag at 3.21 to 3.44 Å, 2 Ga at 3.32 Å and 4 La (1 at 3.89, 2 at 3.99 and 1 at 4.03 Å)", "Ag1": "3 Ga (2 at 2.65 and 1 at 3.16 Å), 1 Ag at 2.87 Å and 6 La at 3.19 to 3.41 Å", "Ag2": "1 Ga at 2.73 Å, 1 Ag at 2.81 Å (Ga–Ag–Ag 115°) and 7 La at 3.21 to 3.44 Å", "Ga": "4 Ag (2 at 2.65, 1 at 2.73 and 1 at 3.16 Å) and 6 La at 3.23 to 3.37 Å"}, "lowest_mixture_of_other_formulas": [{"formula": "LaAg2", "space_group": "Imma", "share_of_atoms": 0.6, "formation_energy_eV_per_atom": -0.3, "structure_is_from": "the Materials Project"}, {"formula": "LaGa", "space_group": "Cmcm", "share_of_atoms": 0.4, "formation_energy_eV_per_atom": -0.69, "structure_is_from": "the Materials Project"}], "energy_above_that_mixture_meV_per_atom": 64}, "structure": {"cell": {"a": 11.11, "b": 4.584, "c": 11.407, "beta": 116.22}, "sites": [["La", "4i", 0.0321, 0, 0.3505], ["La", "4i", 0.1996, 0, 0.1147], ["Ag", "4i", 0.3559, 0, 0.4337], ["Ag", "4i", 0.4904, 0, 0.1189], ["Ga", "4i", 0.2694, 0, 0.6626]], "relaxed_in": "r²SCAN", "before_relaxation": {"source": "a calculated one from the Alexandria database", "space_group": "C2/m", "cell": {"a": 11.115, "b": 4.608, "c": 11.352, "beta": 115.79}, "sites": [["La", "4i", 0.0268, 0, 0.3467], ["La", "4i", 0.1964, 0, 0.1142], ["Ag", "4i", 0.3547, 0, 0.4364], ["Ag", "4i", 0.4862, 0, 0.1184], ["Ga", "4i", 0.2714, 0, 0.661]]}}, "notes_on_the_results": {"notes": ["No lower state came from starting with parallel or opposed spins. The relaxation ended with a net 0.30 μB in its cell of 10 atoms, which counts as only a trace, so the final run had no spin."]}, "run_times": {"relaxation_and_ground_state": ["The learned potential PET-MAD, first guess at the structure, which DFT may not use (10 atoms): 8 s on 4 vCPUs (AMD EPYC).", "r²SCAN single point, 4 runs (10 atoms): from 20 s (128 k-points, light settings) to 68 s (40 k-points, spin-polarised) on 4 vCPUs (Intel Xeon), summing to 2.3 min.", "r²SCAN single point, 9 runs: from 9 s (10 atoms, 128 k-points, spin-polarised, light settings) to 2.3 min (20 atoms, 96 k-points, spin-polarised, light settings) on 16 vCPUs, summing to 8.6 min.", "r²SCAN relaxation (10 atoms, 192 k-points, spin-polarised, 6 steps): 98 s on 16 vCPUs (Intel Xeon).", "r²SCAN single point with band energies (10 atoms, 200 k-points, bands at 278 k-points): 46 s on 16 vCPUs (Intel Xeon).", "Together these used 3.1 vCPU-hours."]}}